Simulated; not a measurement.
{"formula": "Se", "space_group": "Cc", "property": "orbital make-up of the electronic states", "method": {"name": "r²SCAN+rVV10, with Löwdin's projections of the states", "program": "our DFT code", "known_error": "In our tests on 61 crystals, our DFT code and VASP agreed within 0.05 eV on a centre and 1 point on a share nine times in ten, but another choice of orbitals often changes a share by 10 to 60% of itself, and typically moves a centre by 0.1 eV, or by 0.3 for an early metal's d and 0.7 for a metal's p."}, "notes": ["Our DFT code projects the states on free atoms' orbitals, made orthogonal by Löwdin's method, and our own script averages over energy, so counts and shares are approximate.", "A shell's centre is the mean energy of the middle 80% of its filled states, over all its element's atoms, and its marks are the means around their 10% and 90% points. Its count includes its share of the bonds, so a formally empty shell has one too.", "Energies are from the valence-band top, and states are counted down to −17 eV. A shell may have gaps between its marks, so its centre is a mean and needn't be a level. Weight in a distant band can pull a mark far out, and the centre too.", "The shares of the highest filled and the lowest empty state are means over any states that are degenerate with them. Those within 0.3 eV can differ, since a flatter band nearby can outweigh that state.", "The rest of the states lies in shells that aren't named, such as most elements' outer s, or in no orbital, as between the atoms.", "These states are calculated without spin–orbit coupling, which would split Se 4p."], "caution": "The crystal's structure or ground state is in some doubt; see the notes after the results.", "values": {"filled_shells": {"Se 4p": {"electrons_per_atom": 4.1, "centre_eV": -3.02, "lower_mark_eV": -7.4, "upper_mark_eV": -0.6}}, "shares_within_0.3_eV_of_the_valence_band_top_percent": {"Se 4p": 96, "the rest": 4}, "shares_within_0.3_eV_of_the_conduction_band_bottom_percent": {"Se 4p": 91, "the rest": 9}, "shares_of_the_highest_filled_state_percent": {"Se 4p": 96, "the rest": 4}, "shares_of_the_lowest_empty_state_percent": {"Se 4p": 89, "the rest": 11}}, "structure": {"cell": {"a": 11.924, "b": 7.028, "c": 8.568, "beta": 125.31}, "sites": [["Se", "4a", 0, 0.0793, 0], ["Se", "4a", 0.1255, 0.4354, 0.6866], ["Se", "4a", 0.142, 0.1721, 0.4908], ["Se", "4a", 0.329, 0.3931, 0.9789], ["Se", "4a", 0.3531, 0.0551, 0.6852]], "relaxed_in": "r²SCAN+rVV10", "starting_structure": "a calculated one from the Alexandria database"}, "ground_state": {"method": "r²SCAN+rVV10", "program": "our DFT code", "energy_above_hull_meV_per_atom": 138, "magnetic_order": "none"}, "notes_on_the_results": {"notes": ["The remaining notes are on the crystal's structure and ground state.", "Another structure of this formula, a measured one (COD 9008579) in space group P3_221, lies 138 meV per atom below the crystal.", "At its size, the gap in r²SCAN+rVV10 is typically 20 to 40% too narrow, by our tests, and can be under half the real one."]}, "run_times": {"this_property": ["Our DFT code, r²SCAN+rVV10 single point with density of states (10 atoms, 6×6×6 k-mesh, 10×10×10 k-mesh for the density of states): 2.0 min on 16 vCPUs (Intel Xeon)."]}}